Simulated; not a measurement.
{"formula": "Cs2Al2O(PO4)2", "space_group": "P-1", "property": "band gap under pressure", "method": {"name": "r²SCAN, from cells of slightly less and more volume with the shape and atoms relaxed, at 0 K", "program": "dft", "known_error": "In our tests of r²SCAN on nine mostly stiff crystals without moments, the gap's dE/d ln V was on average 1.0 eV from the measured one and its dE/dP 7 meV per GPa, though a soft crystal's error per GPa can be many times that."}, "notes": ["The remaining notes are on the crystal's structure and ground state.", "The gap in r²SCAN is typically 20 to 30% too narrow, by our tests."], "structure": {"cell": {"a": 4.928, "b": 7.148, "c": 8.073, "alpha": 96.43, "beta": 106.9, "gamma": 108.73}, "sites": [["Cs", "2i", 0.2278, 0.7983, 0.6504], ["Al", "2i", 0.1525, 0.2362, 0.969], ["P", "2i", 0.384, 0.6488, 0.2256], ["O", "1a", 0, 0, 0], ["O", "2i", 0.0893, 0.696, 0.2002], ["O", "2i", 0.2804, 0.4143, 0.1724], ["O", "2i", 0.4001, 0.2643, 0.5876], ["O", "2i", 0.4805, 0.2605, 0.9125]], "relaxed_in": "r²SCAN", "starting_structure": "a calculated one from the Materials Project"}, "values": {"gap_slope_with_pressure_meV_per_GPa": 144, "gap_slope_with_log_volume_eV": -4.29, "least_direct_gap_slope_with_log_volume_eV": -4.24, "hydrostatic_bulk_modulus_GPa": 29.8}, "ground_state": {"method": "r²SCAN", "program": "dft", "energy_above_hull_meV_per_atom": 0, "band_gap_eV": 5.76, "magnetic_order": "none"}, "notes_on_the_results": {"notes": ["With 2% less and more volume (steps of 0.02 in ln V), and the shape and atoms relaxed, the pressure changes by +0.64 and −0.56 GPa, which is a bulk modulus of 29.8 GPa. Each 1% of volume changes a by 0.25%, b by 0.21% and c by 0.56%, and the angles too.", "The r²SCAN gap changes by +86 meV when squeezed and by −86 meV when stretched, so dE/d ln V is −4.29 eV and dE/dP is 143.9 meV per GPa.", "The least direct gap changes by +85 meV when squeezed and by −85 meV when stretched, so its dE/d ln V is −4.24 eV and its dE/dP is 142.3 meV per GPa."]}, "run_times": {"this_property": ["r²SCAN relaxation in a fixed cell, 11 runs (15 atoms, 168 k-points): from 18 s (2 steps) to 41 s (7 steps) on 16 vCPUs (AMD EPYC), summing to 5.0 min.", "r²SCAN single point with band energies, 3 runs (15 atoms, 48 k-points, bands at 94 k-points): 9 to 13 s each on 16 vCPUs (AMD EPYC), summing to 32 s.", "Together these used 89 vCPU-minutes."]}}